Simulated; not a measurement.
{"formula": "MnO", "space_group": "Fm-3m", "property": "relaxed structure and ground state", "method": {"name": "BEEF-vdW", "program": "VASP 6.6.1", "in_general": "The crystal is relaxed with density functional theory in VASP, a plane-wave PAW code, using BEEF-vdW, a nonlocal van der Waals functional that was trained on molecules, solids and surfaces, with spin. DFT starts from a learned potential's guess (PET-MAD or PET-OMat) where that lies near the starting structure, and from the starting structure too where the guess goes far. A few collinear magnetic orders are tried wherever a moment survives, and the relaxation keeps the starting symmetry unless such an order lowers it. All this is at 0 K, for perfectly ordered crystals, without zero-point energy, spin–orbit coupling or a Hubbard U. VASP gives the energies, forces and stresses, and our own optimiser moves the atoms and the cell, with the stress corrected for the finite cutoff."}, "values": {"volume_Å3_per_atom": 11.27, "density_g_per_cm3": 5.23, "formation_energy_eV_per_atom": -1.476, "band_gap_eV": 1.15, "least_direct_gap_eV": 1.78, "magnetic_order": "antiferromagnetic", "net_spin_moment_μB_per_formula_unit": 0.0, "largest_atomic_spin_moment_μB": 4.15}, "structure": {"cell": {"a": 4.484}, "sites": [["Mn", "4a", 0, 0, 0], ["O", "4b", 0.5, 0.5, 0.5]], "relaxed_in": "BEEF-vdW", "starting_structure": "a measured one from the Crystallography Open Database", "before_relaxation": {"space_group": "Fm-3m", "cell": {"a": 4.446}, "sites": [["Mn", "4a", 0, 0, 0], ["O", "4b", 0.5, 0.5, 0.5]]}}, "measured": ["Measured at an unlisted temperature: a = 4.446 Å (Zhang, Physics and Chemistry of Minerals, 1999; COD 9006658). The relaxed volume is 2.6% larger."], "notes_on_the_results": {"notes": ["Relaxed MnO: space group Fm-3m, 2 atoms in the primitive cell, 11.27 Å³ per atom, 5.23 g/cm³", "Neighbours: Mn has 6 O at 2.24 Å [MnO₆ octahedron]. O has 6 Mn at 2.24 Å. The shortest Mn–Mn distance is 3.17 Å.", "Formation energy: −1.476 eV per atom, from α-Mn (space group I-43m, taken as ferrimagnetic, unlike the real metal) and O₂ molecules.", "Magnetism: antiferromagnetic, with no net moment. Spins are opposed in half of the Mn–Mn pairs at 3.17 Å and in all at 4.48 Å. The spins form alternating (111) layers, 2.6 Å apart. The pairs that O bridges at over 140° are Mn–O–Mn at 4.48 Å (180°), all opposed. The moments within atomic spheres, whose radii are about 0.4 of each atom's shortest bond and so grow with it, are Mn ±4.15 μB.", "This is the lowest state found from six collinear starts. On the structure relaxed from parallel spins, rougher runs with fewer k-points give the states these energies in meV per Mn, by the share of Mn–Mn pairs that are opposed: this order (half at 3.20 Å and all at 4.52 Å), −125; 2/3 at 3.20 Å and 1/3 at 4.52 Å, −102; 2/3 at 3.20 Å and none at 4.52 Å, −74; 1/4 at 3.20 Å and half at 4.52 Å, −69; parallel, 0. With each relaxed and with the full k-points, this state lies 138 meV per Mn below parallel spins. The list leaves out further states, from −65 up. In the list, the state at 0 is a metal.", "This order strains the crystal by up to 2.2%, which is averaged out in the structure above.", "Band gap (BEEF-vdW): 1.15 eV, indirect. The least direct gap is 1.78 eV. That is in the zone of the magnetic cell, which is twice as large as the crystal's primitive cell and folds its bands."]}, "run_times": {"this_calculation": ["VASP, BEEF-vdW single point, 9 runs (spin-polarised): from 15 s (2 atoms, 6×6×6 k-mesh, light settings) to 59 s (8 atoms, 128 k-points, light settings) on 16 vCPUs, summing to 5.2 min.", "The learned potential PET-OMat, finite-difference Hessian to precondition DFT's relaxation, 4 runs: from 7 s (2 atoms) to 12 s (4 atoms) on 4 vCPUs (AMD EPYC), summing to 35 s.", "VASP, BEEF-vdW relaxation, 4 runs (spin-polarised, 3 steps): from 50 s (2 atoms, 2,000 k-points) to 2.1 min (4 atoms, 500 k-points) on 16 vCPUs (AMD EPYC), summing to 5.7 min.", "VASP, BEEF-vdW single point with band energies (4 atoms, 500 k-points, bands at 169 k-points, spin-polarised): 67 s on 16 vCPUs (AMD EPYC).", "Together these used 3.3 vCPU-hours."]}}